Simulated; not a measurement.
{"formula": "SbI3", "space_group": "R-3", "property": "relaxed structure and ground state", "method": {"name": "vdW-DF-cx", "program": "VASP 6.6.1", "in_general": "The crystal is relaxed with density functional theory in VASP, a plane-wave PAW code, using vdW-DF-cx, a nonlocal van der Waals functional, with spin. DFT starts from a learned potential's guess (PET-MAD or PET-OMat) where that lies near the starting structure, and from the starting structure too where the guess goes far. A few collinear magnetic orders are tried wherever a moment survives, and the relaxation keeps the starting symmetry unless such an order lowers it. All this is at 0 K, for perfectly ordered crystals, without zero-point energy, spin–orbit coupling or a Hubbard U. VASP gives the energies, forces and stresses, and our own optimiser moves the atoms and the cell, with the stress corrected for the finite cutoff.", "caveats": ["Spin–orbit coupling, which is left out, may narrow this gap. In our tests on 207 iodides, pooled over methods from PBE and r²SCAN to hybrids and G₀W₀, it took 0.2 eV off the gap in the median, and up to 0.5."]}, "values": {"volume_Å3_per_atom": 40.3, "density_g_per_cm3": 5.18, "formation_energy_eV_per_atom": -0.323, "band_gap_eV": 1.98, "least_direct_gap_eV": 1.99, "magnetic_order": "none"}, "structure": {"cell": {"a": 7.38, "c": 20.507}, "sites": [["Sb", "6c", 0, 0, 0.1671], ["I", "18f", 0.0025, 0.3357, 0.92]], "relaxed_in": "vdW-DF-cx", "starting_structure": "a measured one from the Crystallography Open Database", "before_relaxation": {"space_group": "R-3", "cell": {"a": 7.48, "c": 20.9}, "sites": [["Sb", "6c", 0, 0, 0.182], ["I", "18f", 0.002, 0.3415, 0.9195]]}}, "measured": ["Measured at an unlisted temperature: a = 7.480 Å and c = 20.900 Å (Zeitschrift für Kristallographie 123, 67, 1966; COD 8104286). The relaxed volume is 4.5% smaller. In the measured cell, the relaxed fractional coordinates put every atom within 0.32 Å of its measured place."], "notes_on_the_results": {"notes": ["Relaxed SbI₃: space group R-3, 8 atoms in the primitive cell, 40.30 Å³ per atom, 5.18 g/cm³", "Neighbours: Sb has 6 I (3 at 3.01 and 3 at 3.05 Å) [SbI₆ octahedron]. I has 2 Sb at 3.01 and 3.05 Å (89° apart).", "The strongest bonds, judged by their lengths, form layers, and the shortest contact between those is I–I at 4.09 Å.", "DFT ends in this structure both from the starting structure and from a learned potential's guess.", "Formation energy: −0.323 eV per atom, from rhombohedral Sb (space group R-3m) and solid I₂ (space group Cmce).", "Magnetism: no moments survive from a start with parallel spins.", "Band gap (vdW-DF-cx): 1.98 eV, indirect, from a point near k = (0.09, 0.09, 0.95) to a point near k = (0, 0, 1). At their nearest, the two edges' k-points lie 0.15 Å⁻¹ apart. The least direct gap is 1.99 eV, at a point near k = (0, 0, 1). Spin–orbit coupling, which is left out, may narrow this gap. In our tests on 207 iodides, pooled over methods from PBE and r²SCAN to hybrids and G₀W₀, it took 0.2 eV off the gap in the median, and up to 0.5. Here k is in the reciprocal axes of the conventional cell."]}, "run_times": {"this_calculation": ["VASP, vdW-DF-cx single point, 2 runs (8 atoms, 16 k-points, spin-polarised, light settings): 28 to 32 s each on 16 vCPUs (Intel Xeon).", "The learned potential PET-OMat, finite-difference Hessian to precondition DFT's relaxation, 3 runs (8 atoms): 13 to 14 s each on 4 vCPUs (AMD EPYC), summing to 41 s.", "VASP, vdW-DF-cx relaxation, 3 runs (8 atoms): from 70 s (4×4×4 k-mesh, 3 steps) to 3.1 min (16 k-points, 5 steps) on 16 vCPUs (AMD EPYC), summing to 5.6 min.", "VASP, vdW-DF-cx single point with band energies (8 atoms, 3×3×3 k-mesh, bands at 170 k-points): 3.0 min on 16 vCPUs (Intel Xeon).", "Together these used 2.6 vCPU-hours."]}}